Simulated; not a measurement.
{"formula": "Ca3FeN3", "space_group": "P6_3/m", "property": "relaxed structure and formation energy", "method": {"name": "r²SCAN", "program": "dft", "known_error": "On magnetic metals in our tests, it missed measured formation enthalpies by 0.08 eV per atom and volumes by 2% on average. Its competing phases and elements may have used any of our builds. Put on one zero, their energies agreed within 0.13 meV per atom in nine of ten, but about one magnetic run in fifty ended in another state."}, "notes": ["A learned potential took the relaxation's first steps, and DFT finished it. No distortion of lower symmetry was looked for, except any that an order of spins or orbitals brings, so the crystal may be unstable against one.", "The hull is built from a list of measured and predicted phases of these elements, in the same method. Most of those were relaxed by a learned potential and then loosely by DFT, which in a few left the potential's cell as it was.", "In our tests the cohesive energies of 22 transition metals missed by 0.4 eV per atom on average, and a compound carries its elements' errors in proportion.", "The formation energy is relative to fcc Ca, ferromagnetic bcc Fe and N₂ molecules.", "The relaxed crystal is itself among the listed phases, one from the Materials Project.", "r²SCAN can give a metal moments that are too large, or that the real one lacks, and can choose the wrong order."], "caution": "Some of these results are doubtful; see the notes after them.", "structure": {"cell": {"a": 7.166, "c": 4.963}, "sites": [["Ca", "6h", 0.3597, 0.0844, 0.25], ["Fe", "2c", "1/3", "2/3", 0.25], ["N", "6h", 0.1045, 0.6969, 0.25]], "relaxed_in": "r²SCAN", "before_relaxation": {"source": "a calculated one from the Materials Project", "space_group": "P6_3/m", "cell": {"a": 7.181, "c": 4.977}, "sites": [["Ca", "6h", 0.3616, 0.0841, 0.25], ["Fe", "2c", "1/3", "2/3", 0.25], ["N", "6h", 0.1032, 0.6985, 0.25]]}}, "values": {"formation_energy_eV_per_atom": -0.929, "energy_above_hull_meV_per_atom": 0, "cohesive_energy_eV_per_atom": 4.54, "band_gap_eV": 0.0, "states_at_fermi_level_per_eV_per_atom": 0.16, "unenhanced_sommerfeld_coefficient_mJ_per_K2_per_mol_of_atoms": 0.37, "density_g_per_cm3": 3.28, "volume_Å3_per_atom": 15.76, "magnetic_order": "antiferromagnetic", "kind_of_order_is_decided_in_this_method": true, "net_moment_μB_per_formula_unit": 0.0, "dimensions_of_bonding": 3, "is_polar": false, "nearest_neighbours_Å": {"Fe–N": 1.76, "Ca–N": 2.44}, "neighbours": {"Ca": "5 N at 2.44 to 2.62 Å [distorted CaN₅ square pyramid]", "Fe": "3 N at 1.76 Å [FeN₃ trigonal plane]", "N": "1 Fe at 1.76 Å and 5 Ca at 2.44 to 2.62 Å"}, "shortest_distances_of_other_pairs_Å": {"Ca–Fe": 2.9, "Ca–Ca": 3.41}, "lowest_mixture_of_other_formulas": [{"formula": "Ca8Fe3N8", "space_group": "C2/m", "share_of_atoms": 0.835, "formation_energy_eV_per_atom": -0.916, "structure_is_from": "the Materials Project"}, {"formula": "Ca6FeN5", "space_group": "P6_3/mcm", "share_of_atoms": 0.132, "formation_energy_eV_per_atom": -0.953, "structure_is_from": "the Materials Project"}, {"formula": "CaN2", "space_group": "I4/mmm", "share_of_atoms": 0.033, "formation_energy_eV_per_atom": -0.648, "structure_is_from": "the Materials Project"}], "energy_above_that_mixture_meV_per_atom": -17}, "notes_on_the_results": {"notes": ["The states at the Fermi level are averaged over about 0.1 eV. Its bands overlap so little that this average may be what gives it most of them, so they and the Sommerfeld coefficient are only rough.", "Through its 5 N, Ca shares edges with 6 Ca and 1 Fe, and corners with 8 Ca (Ca–N–Ca 85 to 166°) and 3 Fe. Through its 3 N, Fe shares edges with 3 Ca, and corners with 9 Ca.", "Another structure of this formula, one built by analogy with a form of Ca₃MnN₃, in space group Cmcm, lies 3 meV per atom below the crystal, which counts as a tie, and its volume is about 4% smaller.", "The Fe ions lie on a symmetry axis and, by a rough count from the net moment, may have their d level partly filled. Uniform strains that split it led to no clearly lower state, but no run started from a Jahn–Teller distortion that alternates from ion to ion. So r²SCAN could have missed a gap that needs such a distortion, or an order of the orbitals or charges.", "It has no gap, as the valence and conduction bands overlap, by at least 0.18 eV.", "Its bands, in r²SCAN, touch or overlap only slightly, and that functional can close a real gap."]}, "run_times": {"relaxation_and_ground_state": ["The learned potential PET-OMat, first guess at the structure, which DFT may not use (14 atoms): 11 s on 4 vCPUs (AMD EPYC).", "r²SCAN single point, 3 runs (14 atoms): from 7 s (96 k-points, spin-polarised, light settings) to 12 s (80 k-points, spin-polarised) on 4 vCPUs, summing to 28 s.", "r²SCAN single point, 16 runs (spin-polarised): from 6 s (14 atoms, 216 k-points, light settings) to 55 s (28 atoms, 144 k-points, light settings) on 16 vCPUs (AMD EPYC), summing to 4.5 min.", "r²SCAN relaxation, 4 runs (14 atoms, spin-polarised): from 8 s (216 k-points, 6 steps) to 35 s (180 k-points, 9 steps) on 16 vCPUs (AMD EPYC), summing to 88 s.", "r²SCAN single point with band energies, 3 runs (14 atoms, 490 k-points, spin-polarised): from 27 s (bands at 38 k-points) to 58 s (bands at 398 k-points) on 16 vCPUs (AMD EPYC), summing to 2.1 min.", "Together these used 2.2 vCPU-hours."]}}